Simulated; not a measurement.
{"formula": "Y3Ir2AuIn3", "space_group": "P-62m", "property": "relaxed structure and formation energy", "method": {"name": "r²SCAN", "program": "dft", "known_error": "On alloys and other crystals with few anions or none in our tests, it missed measured formation enthalpies by 0.05 eV per atom and volumes by 1.5% on average. Its competing phases and elements may have used any of our builds. Put on one zero, their energies agreed within 0.13 meV per atom in nine of ten, but about one magnetic run in fifty ended in another state."}, "notes": ["A learned potential took the relaxation's first steps, and DFT finished it. No distortion of lower symmetry was looked for, except any that an order of spins or orbitals brings, so the crystal may be unstable against one.", "The values with spin–orbit coupling rest on a further run, with no atom moved. All the others leave it out.", "The hull is built from a list of measured and predicted phases of these elements, in the same method. Most of those were relaxed by a learned potential and then loosely by DFT, which in a few left the potential's cell as it was.", "In our tests the cohesive energies of 22 transition metals missed by 0.4 eV per atom on average, and a compound carries its elements' errors in proportion.", "The states at the Fermi level are averaged over about 0.1 eV.", "The formation energy is relative to hcp Y (ferromagnetic in r²SCAN, unlike the real metal; the moments lower that metal by about 40 meV per Y atom), fcc Ir, fcc Au and tetragonal In.", "Our list of phases has no other structure of this formula, so none was compared."], "structure": {"cell": {"a": 7.635, "c": 3.867}, "sites": [["Y", "3f", 0.4092, 0, 0], ["Ir", "2d", "1/3", "2/3", 0.5], ["Au", "1a", 0, 0, 0], ["In", "3g", 0.7315, 0, 0.5]], "relaxed_in": "r²SCAN", "before_relaxation": {"source": "a calculated one from the Open Quantum Materials Database", "space_group": "P-62m", "cell": {"a": 7.65, "c": 3.927}, "sites": [["Y", "3f", 0.4082, 0, 0], ["Ir", "2d", "1/3", "2/3", 0.5], ["Au", "1a", 0, 0, 0], ["In", "3g", 0.7316, 0, 0.5]]}}, "values": {"formation_energy_eV_per_atom": -0.807, "energy_above_hull_meV_per_atom": 23, "cohesive_energy_eV_per_atom": 4.94, "band_gap_eV": 0.0, "states_at_fermi_level_per_eV_per_atom": 0.75, "unenhanced_sommerfeld_coefficient_mJ_per_K2_per_mol_of_atoms": 1.77, "density_g_per_cm3": 10.14, "volume_Å3_per_atom": 21.69, "magnetic_order": "none", "formation_energy_with_spin_orbit_eV_per_atom": -0.809, "band_gap_with_spin_orbit_eV": 0.0, "states_at_fermi_level_with_spin_orbit_per_eV_per_atom": 0.76, "dimensions_of_bonding": 3, "is_polar": false, "nearest_neighbours_Å": {"Au–In": 2.82, "Ir–In": 2.83, "Y–Ir": 3.01}, "neighbours": {"Y": "4 Ir at 3.01 Å, 1 Au at 3.12 Å and 6 In (2 at 3.13 and 4 at 3.36 Å)", "Ir": "3 In at 2.83 Å and 6 Y at 3.01 Å", "Au": "6 In at 2.82 Å and 3 Y at 3.12 Å", "In": "2 Au at 2.82 Å, 2 Ir at 2.83 Å and 6 Y (2 at 3.13 and 4 at 3.36 Å)"}, "shortest_distances_of_other_pairs_Å": {"In–In": 3.55, "Y–Y": 3.87, "Ir–Ir": 3.87, "Au–Au": 3.87}, "lowest_mixture_of_other_formulas": [{"formula": "YIrIn", "space_group": "P-62m", "share_of_atoms": 0.5, "formation_energy_eV_per_atom": -0.803, "structure_is_by_analogy": true}, {"formula": "Y3IrAu2In3", "space_group": "P-62m", "share_of_atoms": 0.5, "formation_energy_eV_per_atom": -0.858, "structure_is_from": "OQMD"}], "energy_above_that_mixture_meV_per_atom": 23}, "notes_on_the_results": {"notes": ["No lower state came from starting with parallel or opposed spins."]}, "run_times": {"relaxation_and_ground_state": ["The learned potential PET-MAD, first guess at the structure, which DFT may not use (9 atoms): 11 s on 4 vCPUs (AMD EPYC).", "r²SCAN single point, 9 runs (9 atoms): from 9 s (225 k-points, light settings) to 21 s (637 k-points) on 4 vCPUs (AMD EPYC), summing to 2.4 min.", "r²SCAN single point, 3 runs (18 atoms, spin-polarised, light settings): from 12 s (5×5×5 k-mesh) to 35 s (162 k-points) on 16 vCPUs (AMD EPYC), summing to 62 s.", "r²SCAN relaxation (9 atoms, 250 k-points, 5 steps): 25 s on 4 vCPUs (AMD EPYC).", "r²SCAN relaxation (9 atoms, 637 k-points, 7 steps): 23 s on 16 vCPUs (AMD EPYC).", "r²SCAN single point with band energies (9 atoms, 250 k-points, bands at 128 k-points): 13 s on 16 vCPUs (AMD EPYC).", "r²SCAN single point with density of states (9 atoms, 128 k-points, 1,024-point k-mesh for the density of states): 24 s on 4 vCPUs (AMD EPYC).", "r²SCAN+SOC single point with density of states (9 atoms, 128 k-points, 1,024-point k-mesh for the density of states): 22 s on 16 vCPUs (AMD EPYC).", "Together these used 46 vCPU-minutes."]}}